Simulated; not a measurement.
{"formula": "LaYO2Te", "space_group": "I4mm", "property": "elastic stiffness", "method": {"name": "r²SCAN, from the stresses under strains of about 1% with the atoms relaxed, at 0 K", "program": "dft", "known_error": "In our tests of r²SCAN on semiconductors and insulators without moments, the bulk modulus was typically 6% from the measured one (167 crystals), and the shear modulus 4%, mostly too high (57)."}, "notes": ["The constants are the independent ones, in Voigt's notation, with x along a and y in the plane of a and b.", "The first three moduli are a polycrystal's, as Hill's means of Reuss's and Voigt's bounds, and they give the sound speeds and the Debye temperature. The hydrostatic bulk modulus is a single crystal's, in the limit of zero pressure. The minimum conductivity is Cahill's estimate of what vibrations alone would carry in the same solid fully disordered, at high temperature, and isn't the crystal's.", "An elastically stable crystal can still have unstable vibrations.", "The values leave out spin–orbit coupling.", "The remaining notes are on the crystal's structure and ground state.", "The gap in r²SCAN is typically 20 to 30% too narrow, by our tests."], "caution": "Some of these results are doubtful; see the notes after them.", "structure": {"cell": {"a": 4.024, "c": 12.85}, "sites": [["La", "2a", 0, 0, 0], ["Y", "2a", 0, 0, 0.3224], ["O", "4b", 0, 0.5, 0.4023], ["Te", "2a", 0, 0, 0.6629]], "relaxed_in": "r²SCAN", "starting_structure": "a calculated one from the Alexandria database"}, "values": {"bulk_modulus_GPa": 78.3, "shear_modulus_GPa": 33.1, "young_modulus_GPa": 87.0, "poisson_ratio": 0.31, "elastically_stable": true, "elastic_constants_GPa": {"C11": 172, "C12": 41.7, "C13": 41.3, "C33": 120, "C44": 14.6, "C66": 57.0}, "density_g_per_cm3": 6.18, "hydrostatic_bulk_modulus_GPa": 77.2, "bulk_modulus_bounds_GPa": [77.2, 79.3], "shear_modulus_bounds_GPa": [26.2, 40.0], "universal_anisotropy_index": 2.7, "bulk_over_shear_modulus": 2.37, "young_moduli_along_x_y_z_GPa": [153, 153, 105], "linear_compressibilities_along_x_y_z_per_TPa": [3.54, 3.54, 5.87], "longitudinal_sound_speed_km_per_s": 4.45, "transverse_sound_speed_km_per_s": 2.31, "mean_sound_speed_km_per_s": 2.59, "debye_temperature_K": 280, "minimum_lattice_thermal_conductivity_W_per_m_K": 0.67}, "ground_state": {"method": "r²SCAN", "program": "dft", "energy_above_hull_meV_per_atom": 21, "magnetic_order": "none"}, "notes_on_the_results": {"notes": ["The crystal is so anisotropic that its polycrystal's shear modulus, and what follows from that, is only a rough guide."]}, "run_times": {"this_property": ["r²SCAN relaxation in a fixed cell for the elastic constants, 5 runs (5 atoms, 200 k-points): from 9 s (1 step) to 26 s (4 steps) on 4 vCPUs (AMD EPYC), summing to 1.8 min."]}}